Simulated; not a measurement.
{"formula": "Cs4Ni3F10", "space_group": "Cmce", "property": "electric field gradients and quadrupole couplings", "method": {"name": "r²SCAN+U (U = 2.4 eV on Ni)", "program": "our DFT code", "known_error": "In our tests on 74 crystals, none a known magnet or with a U, 83 quadrupole couplings lay typically 10% from the measured ones, but small ones can be far off, and in four salts with nearly degenerate d orbitals Fe's Mössbauer splittings were mostly 1.6 to 3 times too large."}, "notes": ["The gradients are for atoms at rest. Vzz is the tensor's principal value of largest size. A coupling is the size of eQVzz/h, for the isotope's tabulated quadrupole moment Q (Stone, IAEA, INDC(NDS)-0833, 2021). A site's number counts its element's sites in the structure's order.", "The gradients are those of the magnetic state, whose order, uneven filling of the orbitals or slight distortion can give a site a gradient or an asymmetry that the structure's symmetry forbids. Where it makes a site's atoms differ, the largest is given. An NQR line leaves out the hyperfine field of that order, which would split it.", "The remaining notes are on the crystal's structure and ground state.", "In our tests on five chlorides and bromides, the gap in r²SCAN with a U was up to 1.5 eV too narrow. We have tested no fluoride, whose gap may be several eV too narrow.", "r²SCAN+U can choose the wrong magnetic order, or give one to a crystal that really has none."], "caution": "Some of these results are doubtful; see the notes after them.", "values": {"sites": {"Cs1": {"Vzz_1e21_V_per_m2": -4.61, "asymmetry": 0.85, "Vzz_axis": "at 31° to its shortest bond (to F)", "isotope": "133Cs", "quadrupole_coupling_size_MHz": 0.382, "highest_NQR_line_MHz": 0.076}, "Cs2": {"Vzz_1e21_V_per_m2": 5.34, "asymmetry": 0.06, "Vzz_axis": "at 46° to its shortest bond (to F)", "isotope": "133Cs", "quadrupole_coupling_size_MHz": 0.443, "highest_NQR_line_MHz": 0.095}, "Ni1": {"Vzz_1e21_V_per_m2": -0.194, "asymmetry": 0.41, "isotope": "61Ni", "quadrupole_coupling_size_MHz": 0.761, "highest_NQR_line_MHz": 0.391}, "Ni2": {"Vzz_1e21_V_per_m2": -2.89, "asymmetry": 0.01, "isotope": "61Ni", "quadrupole_coupling_size_MHz": 11.3, "highest_NQR_line_MHz": 5.66}, "F1": {"Vzz_1e21_V_per_m2": 11.1, "asymmetry": 0.05}, "F2": {"Vzz_1e21_V_per_m2": -5.77, "asymmetry": 0.17}, "F3": {"Vzz_1e21_V_per_m2": 6.93, "asymmetry": 0.06}, "F4": {"Vzz_1e21_V_per_m2": -5.8, "asymmetry": 0.21}}}, "structure": {"cell": {"a": 6.146, "b": 14.472, "c": 13.717}, "sites": [["Cs", "8f", 0, 0.0467, 0.3609], ["Cs", "8f", 0, 0.2457, 0.1123], ["Ni", "4a", 0, 0, 0], ["Ni", "8f", 0, 0.1172, 0.8461], ["F", "8e", 0.25, 0.3883, 0.25], ["F", "8f", 0, 0.0264, 0.1437], ["F", "8f", 0, 0.2489, 0.3507], ["F", "16g", 0.2135, 0.0987, 0.9612]], "relaxed_in": "r²SCAN+U (U = 2.4 eV on Ni)", "starting_structure": "a measured one from the Crystallography Open Database"}, "ground_state": {"method": "r²SCAN+U", "program": "our DFT code", "energy_above_hull_meV_per_atom": 0, "magnetic_order": "antiferromagnetic"}, "notes_on_the_results": {"notes": ["The gradient at Ni1 and Ni2 is less sure than the known error says. In our repeats of gradients over 0.3 × 10²¹ V/m² that passed our other checks, our DFT code's and VASP's sizes differed by over a quarter at 17 of 48 sites of Ni and 12 of 44 of Ir, against 4% of all others.", "Where the asymmetry is near 1, Vzz's sign and axis say little."]}, "run_times": {"this_property": ["Our DFT code, r²SCAN+U single point with electric field gradients (34 atoms, 80 k-points, spin-polarised): 1.8 min on 16 vCPUs (AMD EPYC)."]}}